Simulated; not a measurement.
{"property": "migration barrier of a dopant or an impurity", "host": "TiC", "host_structure": "rock-salt", "guest": "Zn", "defect": "Zn on a site of Ti, paired with a vacancy of Ti", "definition": "The highest point of the lowest path that was found on which the guest can travel without end in at least one direction, counted from the defect's lowest form (a form is a relaxed local minimum). As for diffusion in equilibrium, the path needn't pass through that form, though a guest that starts there has to get out of it first. In r²SCAN that form isn't the plain pair here, but the same atoms rearranged: Zn on a site of Ti, with a site of C empty 2.2 Å from its own, and a host atom on another element's site. Only paths on which the vacancy stays within 4.4 Å of the guest's site count, so the path has any way that the vacancy needs round the guest as well as their exchange. At most one host atom may be on a site of another element, and it has to stay near the guest. It leaves out the energy to form the vacancy.", "method": "Plane-wave PAW DFT in our DFT code, on the host's r²SCAN lattice, with the supercell fixed and all atoms free. Forms were relaxed from many starts and joined by climbing-image elastic bands, in r²SCAN at 420 eV, in 128 sites with 2×2×2 k-points. In all it took 69 relaxations and 88 bands in r²SCAN. r²SCAN's barrier is from single points on the deciding structures, at 520 eV with 4×4×4 k-points. It has no spin polarisation. There is no zero-point, thermal, spin–orbit or added dispersion term.", "known_errors": "r²SCAN missed 10 measured activation energies of solutes in Cu and Al by 0.23 eV on average (at worst 0.56 too low). No other host was checked. The search can miss a lower form or path. A second one, with other random starts and twice the effort, moved 3 of 97 barriers by over 0.1 eV. VASP, on the same structures, came within 0.02 eV of 18 r²SCAN barriers of closed-shell defects in hosts with a gap, on average, and 0.11 at worst.", "doubts": ["The C atoms round a vacancy of Ti can bond to each other in many ways, of which a search meets only some. A missed form would make this barrier too low, and a missed path too high. Going by like guests in r²SCAN, those errors could reach about 1 and 2 eV.", "Some of these results are doubtful; see the notes after them."], "migration_barrier_eV": {"r2SCAN": 5.67}, "r2SCAN_barrier_is_for_travel": "in all three dimensions", "highest_hop_in_which_the_guest_moves": {"top_over_the_lowest_form_eV": {"r2SCAN": 3.91}, "top_over_its_own_lower_end_in_r2SCAN_as_relaxed_eV": 2.56}, "directions": {"about": "These are r²SCAN's as relaxed, and those by extent count from form A. Directions and planes are in the conventional cell, and stand for their equivalents, which together may span more dimensions than one path does. All but the lowest had a lighter search, and so are upper bounds.", "r2SCAN_barriers_by_extent_of_travel_eV": {"in all three dimensions": 5.75}}, "path": {"about": "Structures and energies here are r²SCAN's as relaxed, before the final single points, and energies count from form A. A letter stands for all of a form's copies by symmetry, and a hop may be taken either way. Up to five of the lowest forms are listed, with those on the path. Other atoms than those named may lie well off their sites. In this host, C atoms can leave their sites and bond to each other inside the vacancy of Ti, which a form's words don't show, so one that reads as the plain pair may not be.", "forms": {"A": {"r2SCAN_energy_eV": 0.0, "is": "Zn on a site of Ti, with a site of C empty 2.2 Å from its own, and a host atom on another element's site. Nearest to the guest are 4 C at 2.12 to 2.14 Å."}, "B": {"r2SCAN_energy_eV": 0.68, "is": "Zn on a site of Ti, with a site of C empty 2.2 Å from its own, and a host atom on another element's site. Nearest to the guest are 4 C at 2.12 to 2.17 Å."}, "C": {"r2SCAN_energy_eV": 1.24, "is": "Zn on a site of Ti, with a site of C empty 2.2 Å from its own, and a host atom on another element's site. Nearest to the guest are 5 C at 2.15 to 2.29 Å."}, "D": {"r2SCAN_energy_eV": 1.37, "is": "Zn on a site of Ti, with a site of C empty 2.2 Å from its own, and a host atom on another element's site. Nearest to the guest are 5 C at 2.12 to 2.27 Å."}, "E": {"r2SCAN_energy_eV": 1.41, "is": "Zn on a site of Ti, with a site of C empty 2.2 Å from its own, and a host atom on another element's site. Nearest to the guest are 4 C at 2.09 to 2.17 Å."}, "F": {"r2SCAN_energy_eV": 1.65, "is": "Zn on a site of Ti, with a site of C empty 2.2 Å from its own, and a host atom on another element's site. Nearest to the guest are 5 C at 2.09 to 2.27 Å."}, "G": {"r2SCAN_energy_eV": 1.94, "is": "Zn on a site of Ti, with a site of C empty 2.2 Å from its own, and a host atom on another element's site. Nearest to the guest are 5 C at 2.08 to 2.30 Å."}, "H": {"r2SCAN_energy_eV": 2.1, "is": "Zn 0.3 Å from a site of Ti, with a site of Ti empty 3.1 Å from its own. Nearest to the guest are 4 C at 2.05 to 2.12 Å and 1 C at 2.51 Å."}, "I": {"r2SCAN_energy_eV": 2.45, "is": "Zn 0.3 Å from a site of Ti, with a site of C empty 2.2 Å from its own, and a host atom on another element's site. Nearest to the guest are 4 C at 2.06 to 2.14 Å and 1 C at 2.45 Å."}, "J": {"r2SCAN_energy_eV": 2.55, "is": "Zn 0.3 Å from a site of Ti, with a site of C empty 2.2 Å from its own, and a host atom on another element's site. Nearest to the guest are 4 C at 2.00 to 2.11 Å and 1 C at 2.43 Å."}, "K": {"r2SCAN_energy_eV": 3.63, "is": "Zn 0.5 Å from a site of Ti, with a site of Ti empty 4.3 Å from its own. Nearest to the guest are 4 C at 1.99 to 2.03 Å and 2 C at 2.39 to 2.40 Å."}, "L": {"r2SCAN_energy_eV": 5.39, "is": "Zn on a site of Ti, with a site of Ti empty 4.3 Å from its own. Nearest to the guest are 5 C at 2.15 to 2.33 Å."}}, "hops": [{"hop": 1, "between": ["A", "I"], "largest_moves": "C by 1.4 Å and C by 1.1 Å", "r2SCAN_energies_along_it_eV": [0.0, 0.05, 0.45, 0.69, 1.56, 2.68, 2.49, 2.45]}, {"hop": 2, "between": ["I", "J"], "largest_moves": "C by 0.9 Å", "r2SCAN_energies_along_it_eV": [2.45, 2.53, 2.67, 2.59, 2.55]}, {"hop": 3, "between": ["J", "G"], "largest_moves": "C by 0.9 Å and C by 0.8 Å", "r2SCAN_energies_along_it_eV": [2.55, 2.59, 2.85, 2.27, 1.94]}, {"hop": 4, "between": ["G", "H"], "largest_moves": "C by 1.1 Å", "r2SCAN_energies_along_it_eV": [1.94, 2.29, 2.13, 2.15, 2.1]}, {"hop": 5, "between": ["H", "B"], "largest_moves": "C by 1.4 Å", "r2SCAN_energies_along_it_eV": [2.1, 2.13, 2.46, 1.48, 0.68]}, {"hop": 6, "between": ["B", "D"], "largest_moves": "C by 1.7 Å and C by 1.1 Å", "r2SCAN_energies_along_it_eV": [0.68, 1.17, 1.87, 2.53, 1.89, 1.74, 1.37]}, {"hop": 7, "between": ["D", "L"], "largest_moves": "Ti by 2.4 Å", "r2SCAN_energies_along_it_eV": [1.37, 1.99, 3.88, 5.14, 5.67, 5.52, 5.39]}, {"hop": 8, "between": ["L", "K"], "largest_moves": "C by 2.1 Å and Zn by 0.5 Å", "r2SCAN_energies_along_it_eV": [5.39, 5.75, 5.56, 5.31, 4.92, 4.5, 4.04, 3.64], "is_the_highest": true}, {"hop": 9, "between": ["F", "D"], "largest_moves": "Zn by 3.3 Å and C by 2.5 Å", "r2SCAN_energies_along_it_eV": [1.68, 3.1, 3.51, 3.69, 3.95, 3.52, 3.49, 3.4, 2.67, 1.66, 1.39]}, {"hop": 10, "between": ["D", "F"], "largest_moves": "C by 0.6 Å", "r2SCAN_energies_along_it_eV": [1.37, 1.59, 1.79, 1.72, 1.68]}], "a_sequence_of_hops_that_repeats": [1, 2, 3, 4, 5, 6, 7, 8, 8, 7, 9, 10, 6, 5, 4, 3, 2, 1], "at_the_highest_saddle": "Nearest to the guest are 5 C at 2.13 to 2.28 Å."}, "r2SCAN_as_relaxed_by_sites_in_the_supercell_eV": {"128": 5.75}, "structures": {"about": "The cells are the host's r²SCAN ones. The atoms are those within 4.5 Å of the guest, in Å from it, as r²SCAN relaxed them. The saddle needn't lie beside the lowest form.", "space_group": "Fm-3m (225)", "conventional_cell_ang": [[4.328, 0.0, 0.0], [0.0, 4.328, 0.0], [0.0, 0.0, 4.328]], "supercell_ang": [[0.0, 8.655, 8.655], [8.655, 0.0, 8.655], [8.655, 8.655, 0.0]], "lowest_form": ["Zn 0.00 0.00 0.00", "C 0.12 -2.12 -0.01", "C -2.13 0.14 0.00", "C 0.15 0.17 2.13", "C 0.15 0.17 -2.13", "Ti -2.06 -2.04 -0.01", "Ti 0.11 -2.05 2.13", "Ti 0.11 -2.05 -2.14", "Ti -2.06 0.13 -2.13", "Ti -2.07 0.13 2.13", "Ti 2.25 -2.18 -0.01", "Ti -2.21 2.26 0.00", "Ti 2.24 0.12 -2.26", "Ti 2.26 0.10 2.24", "Ti 0.10 2.26 2.24", "Ti 0.10 2.29 -2.22", "C 2.01 2.93 -0.58", "C -2.05 -2.03 2.15", "C -2.05 -2.03 -2.15", "C 2.26 -2.03 2.13", "C 2.25 -2.02 -2.15", "C 2.87 2.30 0.54", "C -2.04 2.27 2.14", "C -2.04 2.28 -2.13", "C 2.31 2.24 1.89", "C 2.21 2.35 -1.95", "Ti 0.09 -4.23 -0.01", "Ti -4.26 0.10 0.00", "Ti 0.09 0.11 4.32", "Ti 0.09 0.11 -4.33"], "highest_saddle": ["Zn 0.00 0.00 0.00", "C -2.13 0.05 -0.01", "C 0.13 -2.17 -0.01", "C 0.10 0.05 2.21", "C 0.14 0.05 -2.21", "C 0.25 2.27 0.09", "Ti -2.05 -2.11 -0.01", "Ti -2.05 0.05 -2.16", "Ti -2.08 0.02 2.15", "Ti 0.10 -2.12 2.14", "Ti 0.11 -2.10 -2.16", "Ti -2.08 2.20 0.01", "Ti 0.12 2.18 -2.21", "Ti -0.06 2.15 2.34", "C 1.27 2.79 0.91", "Ti 2.26 -2.26 -0.02", "Ti 2.23 0.02 2.31", "Ti 2.26 0.02 -2.37", "Ti 2.64 2.06 -0.26", "C 2.15 2.19 1.92", "C -2.06 -2.11 -2.16", "C -2.06 -2.12 2.15", "C -2.04 2.20 -2.15", "C -2.10 2.19 2.16", "C 2.24 -2.09 2.13", "C 2.25 -2.11 -2.16", "C 2.29 2.17 -2.25", "Ti -4.24 0.03 -0.02", "Ti 0.08 -4.30 -0.01", "Ti 0.06 0.01 4.37", "Ti 0.06 0.04 -4.37", "Ti 0.03 4.45 -0.01"]}, "notes_on_the_results": {"doubts": ["The search reached its limit of time before it had tried every likely hop, so a lower path is likelier than usual."]}, "warnings_in_any_run_including_those_set_aside": {"cutoff_below_recommended": "The cutoff of 420 eV is below the recommended 500 eV.", "neb_electronic_states": "The barrier may be based on energies from two different electronic states.", "neb_end_point": "The last end point is at least 0.463 eV higher than another geometry on the same side of the energy maximum, so the barrier from this end point is underestimated."}, "run_times": ["a stretch of the search, which is many r²SCAN relaxations and elastic bands, in our DFT code, 12 runs (127 atoms): 884 to 7,106 s each on 16 vCPUs (AMD EPYC).", "r²SCAN single point, at the higher cutoff and on the finer mesh, in our DFT code, 4 runs (127 atoms): 340 to 407 s each on 16 vCPUs (AMD EPYC)."]}